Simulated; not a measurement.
{"formula": "Mg2Cd3Se5", "space_group": "I-4m2", "property": "quasiparticle band gap", "method": {"name": "G₀W₀ from r²SCAN, without phonons or spin–orbit coupling, but for the values that name the coupling", "program": "dft", "known_error": "In our tests on 44 semiconductors without heavy atoms, none an oxide, G₀W₀ from r²SCAN missed the measured band gap by 0.15 eV on average, and was more often too wide."}, "notes": ["For the gap with spin–orbit coupling, each band edge is moved as the coupling moves it in r²SCAN.", "The DFT code gives the quasiparticle levels, and our own scripts extrapolate them in plane waves and k-points and interpolate them onto a denser mesh of k-points."], "structure": {"cell": {"a": 4.272, "c": 30.034}, "sites": [["Mg", "4e", 0, 0, 0.4008], ["Cd", "2a", 0, 0, 0], ["Cd", "4e", 0, 0, 0.1984], ["Se", "2c", 0, 0.5, 0.25], ["Se", "4f", 0, 0.5, 0.0518], ["Se", "4f", 0, 0.5, 0.6466]], "relaxed_in": "r²SCAN+rVV10", "starting_structure": "a calculated one, made by putting other elements into a structure from the Materials Project or the Crystallography Open Database and relaxing it with the learned potential PET-OMat"}, "values": {"band_gap_eV": 2.69, "gap_type": "direct", "valence_top_at": "Γ", "conduction_bottom_at": "Γ", "least_direct_gap_eV": 2.69, "numerical_error_eV": 0.06, "quasiparticle_weight_at_valence_top": 0.78, "quasiparticle_weight_at_conduction_bottom": 0.81, "gap_between_the_same_states_in_r²SCAN_eV": 1.84, "gap_between_the_same_states_with_bare_exchange_eV": 7.6, "band_gap_with_spin_orbit_eV": 2.58, "least_direct_gap_with_spin_orbit_eV": 2.58}, "ground_state": {"method": "r²SCAN+rVV10", "program": "dft", "energy_above_hull_meV_per_atom": 12, "band_gap_eV": 1.78, "magnetic_order": "none"}, "notes_on_the_results": {"notes": ["G₀W₀ starts from r²SCAN without rVV10, whose gap on this structure is 1.84 eV.", "On 49 k-points, with the screening and the empty bands cut off at 100 eV, G₀W₀'s gap is an unconverged 2.54 eV. Extrapolating the mesh, from 25 and 49 points, changes that by +0.02 eV. Extrapolating the basis, by runs with harder PAW files and cutoffs of up to 260 eV on a coarser mesh, and by a remainder that is fitted to higher cutoffs in small cells, changes it by +0.13 eV. The numerical error is about ±0.06 eV, mostly from the basis."]}, "run_times": {"this_property": ["G₀W₀@r²SCAN quasiparticle energies with their ground state, 4 runs (10 atoms): from 23 s (2×2×2 k-mesh, 702 bands, 100 eV screening cutoff) to 91 s (25 k-points, 702 bands, 100 eV screening cutoff) on 4 vCPUs (AMD EPYC), summing to 3.1 min.", "G₀W₀@r²SCAN quasiparticle energies with their ground state, 3 runs (10 atoms): from 33 s (2×2×2 k-mesh, 1,399 bands, 165 eV screening cutoff) to 4.1 min (2×2×2 k-mesh, 2,689 bands, 260 eV screening cutoff) on 16 vCPUs (AMD EPYC), summing to 5.8 min.", "r²SCAN+rVV10 single point with band energies (10 atoms, 49 k-points, bands at 9 k-points): 15 s on 4 vCPUs (AMD EPYC).", "r²SCAN single point, 2 runs (10 atoms): 13 s (49 k-points) and 19 s (144 k-points) on 4 vCPUs (AMD EPYC).", "r²SCAN single point with band energies, 2 runs (10 atoms, 49 k-points): 12 s (bands at 3 k-points) and 20 s (bands at 33 k-points) on 4 vCPUs (AMD EPYC).", "r²SCAN+SOC single point with band energies (10 atoms, 49 k-points, with a search for the band edges over many further k-points): 30 s on 16 vCPUs (AMD EPYC).", "Together these used 2.0 vCPU-hours."]}}